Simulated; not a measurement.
{"formula": "CoSF", "space_group": "P2/m", "property": "lattice thermal conductivity", "of": {"temperature_K": 300}, "method": {"name": "the phonons' Boltzmann equation with three-phonon, four-phonon and isotope scattering but none by spins, and wave-like tunnelling between branches, on forces from r²SCAN", "program": "The DFT code, phono3py 4.13 and FourPhonon 1.3, with our own scripts for the force constants", "known_error": "In our test of r²SCAN near 300 K on 44 crystals that are bonded in three dimensions, it lay typically 13% above single crystals' measured values and 50% above polycrystals', and one in ten was off by a factor of 2. None of those was a metal or a magnet, or held hydrogen."}, "notes": ["The crystal is taken as perfectly ordered, and any mixing of its elements on one kind of site, as in a solid solution, would usually lower the conductivity, and greatly if their masses differ widely.", "The conductivity is a mean over directions, for the perfect lattice as it is at 0 K, whether or not that survives to this temperature.", "The force constants were fitted to the forces in 118 randomly displaced supercells, with Born charges found by perturbation theory with PBEsol+U, on the crystal as relaxed in that, with a U of 3.32 eV on Co.", "The forces are those of the antiferromagnetic state that was calculated, at 0 K. Heat that the spins carry is left out, and so is their scattering of phonons. That scattering would lower the lattice's part, above all where the spins are disordered. In our test at 300 K, MnF₂, MnO and MnTe, and NiO and Fe₂O₃ with a U, came out at 0.7 to 1.4 times their measured conductivities, but Cr₂O₃ at 3.4 times.", "The strongest bonds set the cubic forces' share, which says little of a loosely held atom.", "The carriers' medians are weighted by the heat that each mode carries, and that of the free path needn't be the product of the other two. These medians follow whichever modes still carry the heat, so more scattering can raise them.", "The carriers' speed along a direction is only its part that way, and the figures that name no direction are of the mean.", "Branches are counted from the lowest at each wavevector.", "The phonons' mesh has 1,989 wavevectors, and a listed mode's share of the heat is that of all its equivalent wavevectors together. The modes nearest Γ also stand for the longer waves that the mesh misses, so their shares, and those of the lowest frequencies, depend on the mesh.", "Tunnelling between branches is in the conductivity, and is left out of the shares of the heat and of the medians.", "The grains' walls are taken to scatter every phonon. The values by axis within one grain include tunnelling.", "An element's sites are numbered in the order in which the structure lists them.", "The heat capacity and the diffusivity too are the vibrations' alone.", "Wavevectors q are in the reciprocal axes of the conventional cell.", "The remaining notes are on the crystal's structure and ground state.", "r²SCAN can choose the wrong magnetic order, or give one to a crystal that really has none."], "caution": "The crystal's structure or ground state is in some doubt; see the notes after the results.", "values": {"conductivity_W_per_m_K": 8.5, "conductivity_by_axis_W_per_m_K": {"a": 7.7, "b": 13, "c": 4.7}, "isotopically_pure_conductivity_W_per_m_K": 8.5, "conductivity_in_100_nm_grains_W_per_m_K": 6.2, "conductivity_by_axis_within_one_100_nm_grain_W_per_m_K": {"a": 5.0, "b": 10, "c": 3.5}, "frequency_below_which_heat_is_carried_in_100_nm_grains_cm-1": {"50%": 114, "90%": 231}, "percent_of_heat_by_the_lowest_three_branches_in_100_nm_grains": 64, "lattice_thermal_diffusivity_mm2_per_s": 3.2, "isochoric_heat_capacity_MJ_per_m3_K": 2.69, "heat_carriers": {"median_free_path_nm": 17, "median_speed_km_per_s": 3.2, "median_lifetime_ps": 5.8, "percent_of_heat_capacity_that_carries_half_the_heat": 2.3}, "heat_carriers_along_the_best_direction": {"median_speed_km_per_s": 2.6, "median_lifetime_ps": 4.6, "percent_of_heat_capacity_that_carries_half_the_heat": 2.5}, "heat_carriers_along_the_worst_direction": {"median_speed_km_per_s": 2.0, "median_lifetime_ps": 6.4, "percent_of_heat_capacity_that_carries_half_the_heat": 0.87}, "frequency_below_which_heat_is_carried_cm-1": {"50%": 90, "90%": 210}, "percent_of_heat_by_frequency_cm-1": {"0 to 50": 24, "50 to 100": 32, "100 to 150": 22, "150 to 200": 11, "200 to 250": 6, "250 to 300": 3, "over 300": 3}, "percent_of_heat_by_branch": {"1": 17, "2": 28, "3": 28, "4": 8, "5": 6, "6": 3, "7 to 18": 10}, "modes_that_carry_the_most_heat": [{"branch": 3, "at": "q = (1/13, 0, 0)", "equivalent_wavevectors": 2, "frequency_cm-1": 36, "speed_km_per_s": 6.0, "lifetime_ps": 93, "percent_of_heat": 3.6}, {"branch": 3, "at": "q = (0, 1/17, 0)", "equivalent_wavevectors": 2, "frequency_cm-1": 42, "speed_km_per_s": 6.9, "lifetime_ps": 62, "percent_of_heat": 3.3}, {"branch": 3, "at": "q = (1/13, 1/17, 0)", "equivalent_wavevectors": 4, "frequency_cm-1": 54, "speed_km_per_s": 6.2, "lifetime_ps": 26, "percent_of_heat": 2.0}, {"branch": 2, "at": "q = (1/13, 1/17, 0)", "equivalent_wavevectors": 4, "frequency_cm-1": 31, "speed_km_per_s": 3.7, "lifetime_ps": 69, "percent_of_heat": 1.8}, {"branch": 1, "at": "q = (1/13, 0, 0)", "equivalent_wavevectors": 2, "frequency_cm-1": 21, "speed_km_per_s": 3.5, "lifetime_ps": 110, "percent_of_heat": 1.5}, {"branch": 2, "at": "q = (0, 1/17, 0)", "equivalent_wavevectors": 2, "frequency_cm-1": 21, "speed_km_per_s": 3.6, "lifetime_ps": 98, "percent_of_heat": 1.4}, {"branch": 3, "at": "q = (0, 1/17, 1/9)", "equivalent_wavevectors": 4, "frequency_cm-1": 51, "speed_km_per_s": 5.9, "lifetime_ps": 16, "percent_of_heat": 1.1}, {"branch": 3, "at": "q = (1/13, 1/17, −1/9)", "equivalent_wavevectors": 4, "frequency_cm-1": 61, "speed_km_per_s": 5.9, "lifetime_ps": 16, "percent_of_heat": 1.0}], "heat_capacity_weighted_anharmonic_linewidth_percent_of_frequency": 1.6, "cubic_forces_at_classical_thermal_displacements_percent_of_harmonic": 18, "four_phonon_percent_of_heat_carrying_phonons_scattering": 7, "tunnelling_percent_of_conductivity": 2}, "structure": {"cell": {"a": 4.422, "b": 3.245, "c": 5.65, "beta": 96.63}, "sites": [["Co", "1a", 0, 0, 0], ["Co", "1h", 0.5, 0.5, 0.5], ["S", "2m", 0.2066, 0, 0.6168], ["F", "2n", 0.2482, 0.5, 0.138]], "relaxed_in": "r²SCAN", "starting_structure": "a calculated one from the Open Quantum Materials Database"}, "ground_state": {"method": "r²SCAN", "program": "dft", "energy_above_hull_meV_per_atom": 137, "magnetic_order": "antiferromagnetic"}, "notes_on_the_results": {"notes": ["The conductivity would be 9% higher without four-phonon scattering, and 1% lower in the relaxation-time approximation.", "Our own correction for the longest sound waves, which phono3py's mesh samples poorly, gives 9% of the conductivity.", "By the fitted force constants, the lowest optical mode at Γ is 122 cm⁻¹, moving the atoms mostly along b, with 70% of its kinetic energy on Co (42% on Co1 and 28% on Co2), 16% on S and 14% on F; and the lowest mode of the waves that double the cell, at q = (0, 0, 1/2), is 64 cm⁻¹, moving the atoms mostly along b, with 49% of its kinetic energy on Co (49% on Co2) and 45% on S. A mode can be low because its atoms are heavy, so these shares needn't show which atom is held most loosely.", "A separate calculation of its harmonic spectrum, by frozen waves, found no imaginary mode at its own wavevectors.", "The remaining notes are on the crystal's structure and ground state.", "Without a U, the gap in r²SCAN of a compound with moments on an open d shell can be several times too narrow."]}, "run_times": {"this_property": ["Drawing of randomly displaced supercells: 2 s on 4 vCPUs (Intel Xeon).", "r²SCAN single point, 122 runs (spin-polarised): from 18 s (36 atoms, 10 k-points) to 2.5 min (60 atoms, 3×3×3 k-mesh) on 16 vCPUs (AMD EPYC), summing to 2.0 h.", "PBEsol+U single point, 5 runs (12 atoms, spin-polarised): from 7 s (36 k-points, light settings) to 21 s (240 k-points) on 4 vCPUs (AMD EPYC), summing to 55 s.", "PBEsol+U search for the lowest filling of the orbitals, 2 runs (12 atoms, 18 k-points, spin-polarised, light settings): 5 to 34 s each on 4 vCPUs (AMD EPYC).", "PBEsol+U relaxation (12 atoms, 60 k-points, spin-polarised, 6 steps): 10 s on 16 vCPUs (AMD EPYC).", "PBEsol+U single point with band energies, 3 runs (12 atoms, 240 k-points, spin-polarised): from 9 s (bands at 30 k-points) to 14 s (bands at 137 k-points) on 16 vCPUs (AMD EPYC), summing to 33 s.", "PBEsol+U DFPT permittivity and Born charges with their ground state (12 atoms, 150 k-points, further k-points of its own for the field's response, spin-polarised): 90 s on 16 vCPUs (AMD EPYC).", "phono3py and FourPhonon, phonon Boltzmann transport with three-phonon scattering and randomly sampled four-phonon processes, after a fit of force constants to given forces (6 atoms, 1,989 three-phonon q-points): 5.3 min on 16 vCPUs (AMD EPYC).", "Together these used 34 vCPU-hours."]}}